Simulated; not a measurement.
{"formula": "Mn3Zn2N", "space_group": "P4_132", "property": "magnetic ground state among collinear orders", "method": {"name": "r²SCAN", "program": "dft", "known_error": "On metals of V to Ni other than oxides and halides in our tests, it told rightly whether a magnet has a net moment or is an antiferromagnet in 82 of 96, made strong magnets' net moments 14% too large on average, and gave moments to 13 of 22 that have no magnetic order. Its competing phases and elements may have used any of our builds. Put on one zero, their energies agreed within 0.13 meV per atom in nine of ten, but about one magnetic run in fifty ended in another state."}, "notes": ["The moments are spins alone, and a site's is that within a sphere whose radius is about 0.4 of its atom's shortest bond.", "Plain r²SCAN's moments in the antiferromagnetic metals that we tested were about right where the measured ones are large, but 1 to 2 μB too high where those are about 2 μB or less. Plain r²SCAN also gives moments, small or large, to many metals that have no magnetic order.", "r²SCAN's large moments on Mn made several metals' volumes over 5% too large in our tests."], "caution": "Some of these results are doubtful; see the notes after them.", "structure": {"cell": {"a": 6.589}, "sites": [["Mn", "12d", 0.125, 0.2102, 0.4602], ["Zn", "8c", 0.0707, 0.0707, 0.0707], ["N", "4a", 0.375, 0.375, 0.375]], "relaxed_in": "r²SCAN", "starting_structure": "a calculated one from the Alexandria database"}, "values": {"magnetic_order": "antiferromagnetic", "kind_of_order_is_decided_in_this_method": false, "net_moment_μB_per_formula_unit": 0.0, "site_moments_μB": {"Mn": [3.09, -3.09, 2.9, -2.9], "N": [0.06, -0.06]}, "list_of_orders": [{"order": "the ground state's order (spins opposed in none of the Mn–Mn pairs at 2.64 Å, 2/3 at 2.79 Å, 2/3 at 4.00 Å and 2/3 at 4.58 Å)", "energy_meV_per_magnetic_atom": -98}, {"order": "spins opposed in 1/6 of the Mn–Mn pairs at 2.64 Å, 2/3 at 2.79 Å, half at 4.00 Å and half at 4.58 Å", "energy_meV_per_magnetic_atom": -97}, {"order": "spins opposed in none of the Mn–Mn pairs at 2.64 Å, 2/3 at 2.79 Å, 2/3 at 4.00 Å and 1/3 at 4.58 Å", "energy_meV_per_magnetic_atom": -96}, {"order": "spins opposed in 1/3 of the Mn–Mn pairs at 2.64 Å, 2/3 at 2.79 Å, 1/3 at 4.00 Å and half at 4.58 Å", "energy_meV_per_magnetic_atom": -95}, {"order": "spins opposed in 2/3 of the Mn–Mn pairs at 2.64 Å, 1/3 at 2.79 Å, all at 4.00 Å and half at 4.58 Å", "energy_meV_per_magnetic_atom": -3.9}, {"order": "parallel spins", "energy_meV_per_magnetic_atom": 0}]}, "ground_state": {"method": "r²SCAN", "program": "dft", "energy_above_hull_meV_per_atom": 22}, "notes_on_the_results": {"notes": ["By their coarse meshes of k-points, the list's energies can be several meV off.", "The magnetic order is undecided, since the lowest states are too close to rank with confidence. One of them has a net moment of 1.5 μB per formula unit, and the values are for another. Spins are parallel out to 2.66 Å, and opposed in 2/3 of the Mn–Mn pairs at 2.81 Å and in 2/3 at 3.38 Å. The pairs that N bridges at over 140° are Mn–N–Mn at 4.02 Å (158°), 2/3 opposed.", "This is the lowest state found from 29 collinear starts. The list's distances and energies, per Mn, are from rougher runs with fewer k-points, on the structure relaxed from parallel spins. With the two compared states relaxed and with the full k-points, this state lies 106 meV per Mn below parallel spins. The list leaves out further states, from −91 up.", "By our own fit to the orders' energies, the couplings compete. So a non-collinear order, which this search leaves out, is likely to be lower.", "In its magnetic order, a distortion strains the crystal by up to 0.3% and shifts atoms by up to 0.04 Å, which is averaged out in the structure that is given. Before that averaging, 1/3 of Mn has 2 N at 2.03 Å and 2/3 has 2 N at 2.05 and 2.08 Å."]}}